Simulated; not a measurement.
{"formula": "C35H27N3O2", "space_group": "C2", "property": "refractive index and optical absorption", "method": {"name": "r²SCAN+rVV10 by independent particles, moved to HSE06's gap, without excitons, local fields, phonons or spin–orbit coupling", "program": "dft", "known_error": "In our tests on three crystals of molecules or rare-gas atoms the refractive index was 6 to 9% too high, partly because their relaxed cells are denser than the measured ones."}, "notes": ["Local fields, which are strong in a molecule or a molecular ion, would lower the index most along its bonds, and can halve the birefringence, though they hardly changed a carbonate's.", "The onsets rest on HSE06's gap, which is too narrow in such crystals, and leave out excitons, which lower a real edge and so take back much of that error, or reverse it. In our two tests, that gap lay 0.3 and 0.4 eV above the measured edge of absorption.", "The remaining notes are on the crystal's structure and ground state.", "In a crystal of molecules, the gap in r²SCAN+rVV10 was typically 35 to 45% narrower than by G₀W₀ in our tests."], "values": {"refractive_index_at_long_wavelengths": 1.78, "electronic_permittivity": 3.17, "refractive_index_at_589_nm": 1.83, "refractive_index_at_589_nm_by_polarisation": {"at 18° from a": 1.77, "at 59° from c": 1.84, "along b": 1.88}, "birefringence_at_long_wavelengths": 0.098, "birefringence_at_589_nm": 0.112, "abbe_number": 21, "onset_of_direct_absorption_at_1_per_μm_eV": 4.25, "onset_above_band_gap_eV": 0.06, "onset_of_direct_absorption_at_10_per_μm_eV": 4.4, "direct_absorption_at_589_nm_per_μm": 0, "efficiency_of_an_ideal_solar_cell_0.5_μm_thick_by_direct_absorption_percent": 0.0}, "structure": {"cell": {"a": 19.157, "b": 6.472, "c": 13.752, "beta": 130.62}, "sites": [["C", "2a", 0, 0, 0], ["C", "4c", 0.0041, 0.6743, 0.921], ["C", "4c", 0.0059, 0.8902, 0.919], ["C", "4c", -0.0034, 0.5553, 0.1708], ["C", "4c", 0.0057, 0.3172, 0.2931], ["C", "4c", 0.016, 0.5359, 0.3491], ["C", "4c", 0.0767, 0.0404, 0.6867], ["C", "4c", 0.0808, 0.2076, 0.754], ["C", "4c", 0.1129, 0.5858, 0.4685], ["C", "4c", 0.1584, 0.4536, 0.5741], ["C", "4c", 0.157, 0.9458, 0.7272], ["C", "4c", 0.1588, 0.7588, 0.4742], ["C", "4c", 0.1664, 0.2792, 0.8624], ["C", "4c", 0.2053, 0.1649, 0.3122], ["C", "4c", 0.2491, 0.4925, 0.6828], ["C", "4c", 0.2422, 0.0184, 0.8352], ["C", "4c", 0.2466, 0.1857, 0.9028], ["C", "4c", 0.2492, 0.7982, 0.5836], ["H", "2a", 0, 0.1679, 0], ["H", "4c", 0.0111, 0.9702, 0.8549], ["H", "4c", 0.01, -0.0169, 0.6028], ["H", "4c", 0.0333, 0.5594, 0.6366], ["H", "4c", 0.0653, 0.2214, 0.365], ["H", "4c", 0.1239, 0.3177, 0.5717], ["H", "4c", 0.1245, 0.8611, 0.3925], ["H", "4c", 0.1534, 0.815, 0.6749], ["H", "4c", 0.1346, 0.1969, 0.2282], ["H", "4c", 0.1706, 0.4086, 0.916], ["H", "4c", 0.1876, 0.7448, 0.0127], ["H", "4c", 0.1952, 0.4442, 0.1333], ["H", "4c", 0.2162, 0.4339, 0.4132], ["H", "4c", 0.2162, 0.8877, 0.2364], ["O", "4c", 0.0108, 0.6712, 0.7537], ["N", "2a", 0, 0.5665, 0], ["N", "4c", 0.006, 0.3606, 0.1885]], "relaxed_in": "r²SCAN+rVV10", "starting_structure": "a measured one from the Crystallography Open Database"}, "ground_state": {"method": "r²SCAN+rVV10", "program": "dft", "energy_above_hull_meV_per_atom": 208, "magnetic_order": "none"}, "notes_on_the_results": {"notes": ["Every transition is moved up by 0.79 eV, which makes the least direct gap 4.19 eV, as in HSE06. That is also its band gap.", "The transition across r²SCAN+rVV10's least direct gap, at Γ, is weak: its Kane energy 2|p|²/m is 0.02 eV, as a mean over polarisations. The first transition at that point whose mean Kane energy is 1 eV or more lies 0.40 eV higher.", "Some polarisation reaches 1 per μm at 4.23 eV, and at 4.32 eV all of them do, a spread of 0.09 eV. The first polarisation lies at 17° from c and the last at 52° from a, 85° apart.", "Up to 11 eV, the mean ε₂, smoothed by 0.1 eV, has peaks of 2.0 at 4.6 eV, 7.6 at 6.0 eV and 1.1 at 8.3 eV.", "The remaining notes are on the crystal's structure and ground state.", "Its volume ends 7% smaller than in the measured structure from which it began. The calculation leaves out thermal and zero-point expansion."]}, "run_times": {"this_property": ["HSE06 single point with band energies (67 atoms, 12 k-points, bands at 4 k-points): 93 s on 32 vCPUs (Intel Xeon).", "r²SCAN+rVV10 single point with independent-particle optics (67 atoms, 24 k-points, 256 bands, k·p interpolation between the k-points): 33 s on 16 vCPUs (AMD EPYC).", "r²SCAN+rVV10 single point with independent-particle optics (67 atoms, 24 k-points, 1 k-point for the optics, 93 empty bands): 33 s on 16 vCPUs (AMD EPYC).", "Together these used 67 vCPU-minutes."]}}